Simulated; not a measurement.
{"material": "Hf0.5Zr0.5O2 with Sc on 12.5% of the cation sites and W on 6.25% of the cation sites, stress-free", "series": ["Hf0.5Zr0.5O2 with 4 X on cation sites and 2 W on cation sites, in a cell of 32 formula units, stress-free: the element X changes", "Hf0.5Zr0.5O2 with 2n Sc on cation sites and n W on cation sites, in a cell of 32 formula units, stress-free: the number n changes", "Fluorite oxides with 4 Sc on cation sites and 2 W on cation sites, in a cell of 32 formula units, stress-free: the host changes"], "method": "Plane-wave PAW DFT in our DFT code, with static nuclei, in a neutral periodic cell of 32 formula units, Hf13Zr13Sc4W2O64. Structures were searched with the learned potential PET-MAD, which also proposed the steps, and relaxed on r²SCAN+rVV10's forces at the k-point (¼, ¼, ¼). Values in r²SCAN, PBEsol and LDA are each relaxed again in that functional, on its own lattice, and HSE06's are single points on the r²SCAN+rVV10 structures. Energies, gaps and charges are taken on four k-points that include Γ, after a search for lower electronic states, which also tries spin in the main method, and in the others if the gap is narrow. A gap is between the last filled and the first empty level there, a defect's included. The smooth cutoff is centred at 570 eV, or 510 eV in HSE06. The cell's edges are free and its angles held, but for the monoclinic phase's own. The polar phase's long axis is a, its polar and spacer layers alternate along b, and its polar axis is c. Space groups are those of the pure oxides. Each phase was tested for a plateau by relaxing its atoms further, towards 0.001 eV/Å, and then its cell if they moved, and any fall of over 0.5 meV per formula unit was kept. The cations are in one fixed quasi-random arrangement. Coordinations are Hoppe's effective ones, with their weighted bond lengths. The search for the tetragonal phase leans against forms in which Hf and Zr lose their eighth bond, and of two searches for a sevenfold phase, one that keeps it whole is preferred to one that half collapses. Two cells' levels are lined up by the mean electrostatic potential at their O atoms. There is no vibrational, surface or interface energy.", "known_errors": ["The checks against measurements give mean differences, for r²SCAN+rVV10 unless another method is named. Our marks were set beforehand. A value's is in brackets, and changes between compositions or stresses have to be within 50% of their size, with 80% going the right way.", "The polar phase's lattice constants, against measured ones of HfO2 with Ce, Y or Zr and of ZrO2: 0.6% off on 16 values (mark 1%). This met our marks.", "The HSE06 gap, against a film of Hf0.5Zr0.5O2: 6% too high on 1 value (mark 10%). This met our marks.", "The tetragonal phase's energy over the monoclinic's at 0 K, against the heats of that change in hot HfO2 and ZrO2: 28% too high on 2 values (mark 30%); the change is 98% off. This missed our marks.", "Whether the dopants with which one lab found a high remanent polarisation (Y, La, Sr, Ba, Nd, Sm and Er) favour polar over monoclinic HfO2, at 6.25%, more than those with a low one (Al, Ga, In, Mg, Co and Ni): 42 of 42 pairs go the right way. This met our marks. The order within either group wasn't tested.", "Which way HfO2's phases move with more Y, Sr, Ba, Mg or Ce, against experiment: 5 of 6 go the right way. This met our marks. The wrong one is Mg's.", "Other dopants weren't checked, nor the effects of vacancies or strain.", "VASP's r²SCAN+rVV10 differs by 6% on 23 energies (of 36 meV per formula unit on average).", "In undoped crystals, on 33 energies (of 47 meV per formula unit on average), the differences from the RPA are 6% for r²SCAN+rVV10, 33% for r²SCAN, 13% for PBEsol, 35% for LDA and 50% for HSE06.", "A doped cell's stress-free phases are searched twice, the second time harder. So a lower form may remain.", "Another quasi-random arrangement of the dopants changed 84 energies between phases by 24% on average, and 28 meV per formula unit at most."], "doubts": ["Some of these results are doubtful; see the notes after them."], "energy_over_the_polar_phase_meV_per_formula_unit": {"monoclinic (P2₁/c)": {"r²SCAN+rVV10": -46.6, "PBEsol": -63.5, "LDA": -54.2, "HSE06": -69.3, "methods_agree_on_the_sign": "yes"}, "antipolar orthorhombic (Pbca)": {"r²SCAN+rVV10": -8.9, "PBEsol": -7.0, "LDA": -10.7, "HSE06": -0.4, "methods_agree_on_the_sign": "too close to tell"}, "tetragonal (P4₂/nmc)": {"r²SCAN+rVV10": 15.0, "PBEsol": 14.7, "LDA": 10.8, "HSE06": 7.3, "methods_agree_on_the_sign": "yes among these, but there is no value in r²SCAN"}, "non-polar orthorhombic (Pbcn)": {"r²SCAN+rVV10": 49.6, "PBEsol": 47.5, "HSE06": -18.3, "methods_agree_on_the_sign": "no among these, but there is no value in LDA"}}, "lowest_of_these": {"r²SCAN+rVV10": "monoclinic", "r²SCAN": "monoclinic", "PBEsol": "monoclinic", "LDA": "monoclinic", "HSE06": "monoclinic"}, "r²SCAN+rVV10_over_the_polar_phase_in_two_other_quasi_random_arrangements_searched_once_meV_per_formula_unit": [{"monoclinic": -41.4, "antipolar": -12.0, "tetragonal": 29.2, "Pbcn": 49.4}, {"monoclinic": -31.4, "antipolar": -16.7, "tetragonal": 30.5, "Pbcn": 48.1}], "changes": {"from": "Hf0.5Zr0.5O2, stress-free", "the monoclinic (P2₁/c) phase's energy over the polar phase's, in meV per formula unit": {"r²SCAN+rVV10": -7.7, "PBEsol": -7.1, "LDA": -10.0, "HSE06": -3.7, "methods_agree_on_the_sign": "yes"}, "the antipolar orthorhombic (Pbca) phase's energy over the polar phase's, in meV per formula unit": {"r²SCAN+rVV10": 7.9, "PBEsol": 7.0, "LDA": 5.2, "HSE06": 10.1, "methods_agree_on_the_sign": "yes"}, "the tetragonal (P4₂/nmc) phase's energy over the polar phase's, in meV per formula unit": {"r²SCAN+rVV10": -38.9, "PBEsol": -35.8, "LDA": -28.4, "HSE06": -46.9, "methods_agree_on_the_sign": "yes among these, but there is no value in r²SCAN"}, "the non-polar orthorhombic (Pbcn) phase's energy over the polar phase's, in meV per formula unit": {"r²SCAN+rVV10": -38.7, "PBEsol": -38.0, "HSE06": -37.8, "methods_agree_on_the_sign": "yes among these, but there is no value in LDA"}, "the polar phase's gap, in eV": {"r²SCAN+rVV10": -1.86, "r²SCAN": -1.82, "PBEsol": -1.67, "LDA": -1.74, "HSE06": -1.98, "methods_agree_on_the_sign": "yes"}, "the polar phase's last filled and first empty levels, in eV": {"HSE06": [0.14, -1.84]}}, "phases": {"polar orthorhombic (Pca2₁)": {"search": "PET-MAD relaxed 51 starts, of which 51 kept this phase, and r²SCAN+rVV10 refined 2.", "r²SCAN+rVV10": {"a_b_c_A": [5.247, 5.021, 5.052], "volume_per_cation_site_A3": 33.28, "by_element": {"Sc": {"coordination": 6.5, "bond_A": 2.152, "bader_charge_e": 2.14}, "Hf": {"coordination": 6.7, "bond_A": 2.127, "bader_charge_e": 2.73}, "Zr": {"coordination": 6.6, "bond_A": 2.137, "bader_charge_e": 2.69}, "W": {"coordination": 5.8, "bond_A": 1.941, "bader_charge_e": 3.13}, "O": {"coordination": 3.3, "bond_A": 2.113, "bader_charge_e": -1.33}}, "mean_anion_shifts_from_fluorite_A": {"tetragonal_along_a": 0.362, "polar_along_c": 0.272, "antipolar_along_c": 0.278}, "rms_shift_from_the_pure_phase_A": 0.09}, "r²SCAN": {"a_b_c_A": [5.268, 5.034, 5.068]}, "PBEsol": {"a_b_c_A": [5.239, 5.017, 5.045]}, "LDA": {"a_b_c_A": [5.188, 4.977, 5.001]}, "gap_eV": {"r²SCAN+rVV10": 2.72, "r²SCAN": 2.76, "PBEsol": 2.36, "LDA": 2.31, "HSE06": 3.74}}, "monoclinic (P2₁/c)": {"search": "PET-MAD relaxed 51 starts, of which 51 kept this phase, and r²SCAN+rVV10 refined 2.", "r²SCAN+rVV10": {"a_b_c_A": [5.248, 5.089, 5.189], "angles_deg": [90.0, 90.0, 99.1], "volume_per_cation_site_A3": 34.21, "by_element": {"Sc": {"coordination": 6.6, "bond_A": 2.149, "bader_charge_e": 2.13}, "Hf": {"coordination": 6.7, "bond_A": 2.124, "bader_charge_e": 2.72}, "Zr": {"coordination": 6.6, "bond_A": 2.134, "bader_charge_e": 2.68}, "W": {"coordination": 6.2, "bond_A": 1.966, "bader_charge_e": 3.13}, "O": {"coordination": 3.3, "bond_A": 2.117, "bader_charge_e": -1.33}}}, "r²SCAN": {"a_b_c_A": [5.291, 5.114, 5.184], "angles_deg": [90.0, 90.0, 99.4]}, "PBEsol": {"a_b_c_A": [5.259, 5.093, 5.175], "angles_deg": [90.0, 90.0, 99.6]}, "LDA": {"a_b_c_A": [5.199, 5.046, 5.142], "angles_deg": [90.0, 90.0, 99.5]}, "gap_eV": {"r²SCAN+rVV10": 2.77, "r²SCAN": 2.74, "PBEsol": 2.38, "LDA": 2.39, "HSE06": 3.79}, "last_filled_and_first_empty_levels'_shifts_from_the_polar_phase_eV": {"HSE06": [0.02, 0.07]}}, "antipolar orthorhombic (Pbca)": {"search": "PET-MAD relaxed 51 starts, of which 51 kept this phase, and r²SCAN+rVV10 refined 2.", "r²SCAN+rVV10": {"a_b_c_A": [5.222, 4.995, 5.052], "volume_per_cation_site_A3": 32.94, "by_element": {"Sc": {"coordination": 6.8, "bond_A": 2.163, "bader_charge_e": 2.14}, "Hf": {"coordination": 6.8, "bond_A": 2.131, "bader_charge_e": 2.73}, "Zr": {"coordination": 6.7, "bond_A": 2.14, "bader_charge_e": 2.69}, "W": {"coordination": 6.4, "bond_A": 1.971, "bader_charge_e": 3.14}, "O": {"coordination": 3.3, "bond_A": 2.119, "bader_charge_e": -1.33}}}, "r²SCAN": {"a_b_c_A": [5.232, 5.01, 5.066]}, "PBEsol": {"a_b_c_A": [5.215, 4.99, 5.045]}, "LDA": {"a_b_c_A": [5.174, 4.949, 5.001]}, "gap_eV": {"r²SCAN+rVV10": 2.71, "r²SCAN": 2.72, "PBEsol": 2.34, "LDA": 2.3, "HSE06": 3.72}, "last_filled_and_first_empty_levels'_shifts_from_the_polar_phase_eV": {"HSE06": [-0.1, -0.12]}}, "tetragonal (P4₂/nmc)": {"search": "PET-MAD relaxed 75 starts, of which 73 kept this phase, and r²SCAN+rVV10 refined 6.", "r²SCAN+rVV10": {"a_b_c_A": [5.233, 5.073, 5.054], "volume_per_cation_site_A3": 33.54, "by_element": {"Sc": {"coordination": 6.0, "bond_A": 2.137, "bader_charge_e": 2.13}, "Hf": {"coordination": 6.3, "bond_A": 2.118, "bader_charge_e": 2.73}, "Zr": {"coordination": 6.6, "bond_A": 2.148, "bader_charge_e": 2.7}, "W": {"coordination": 5.2, "bond_A": 1.88, "bader_charge_e": 3.14}, "O": {"coordination": 3.1, "bond_A": 2.102, "bader_charge_e": -1.33}}, "rms_shift_from_the_pure_phase_A": 0.26, "share_of_Hf_and_Zr_with_eight_bonds_of_those_that_vacancies_allow": 0.65}, "PBEsol": {"a_b_c_A": [5.223, 5.068, 5.051]}, "LDA": {"a_b_c_A": [5.108, 5.03, 5.01]}, "gap_eV": {"r²SCAN+rVV10": 3.51, "PBEsol": 3.15, "LDA": 2.97, "HSE06": 4.56}, "last_filled_and_first_empty_levels'_shifts_from_the_polar_phase_eV": {"HSE06": [-0.15, 0.67]}}, "non-polar orthorhombic (Pbcn)": {"search": "PET-MAD relaxed 51 starts, of which 51 kept this phase, and r²SCAN+rVV10 refined 2.", "r²SCAN+rVV10": {"a_b_c_A": [5.697, 4.919, 5.195], "volume_per_cation_site_A3": 36.4, "by_element": {"Sc": {"coordination": 5.7, "bond_A": 2.102, "bader_charge_e": 2.14}, "Hf": {"coordination": 5.7, "bond_A": 2.075, "bader_charge_e": 2.73}, "Zr": {"coordination": 5.7, "bond_A": 2.091, "bader_charge_e": 2.7}, "W": {"coordination": 5.3, "bond_A": 1.893, "bader_charge_e": 3.15}, "O": {"coordination": 2.8, "bond_A": 2.063, "bader_charge_e": -1.33}}}, "r²SCAN": {"a_b_c_A": [5.733, 4.918, 5.217]}, "PBEsol": {"a_b_c_A": [5.7, 4.914, 5.191]}, "gap_eV": {"r²SCAN+rVV10": 3.26, "r²SCAN": 3.29, "PBEsol": 2.92, "HSE06": 4.28}, "last_filled_and_first_empty_levels'_shifts_from_the_polar_phase_eV": {"HSE06": [-0.3, 0.24]}}}, "r²SCAN+rVV10_structure_of_the_polar_phase": {"cell_A": [[10.495, 0.0, 0.0], [0.0, 10.043, 0.0], [0.0, 0.0, 10.104]], "fractional_positions": {"Sc": "0.0149 0.0078 0.9985; 0.5229 0.5089 0.5061; 0.4848 0.7385 0.7462; 0.7361 0.5097 0.2587", "Hf": "0.0139 0.0100 0.5000; 0.9859 0.2396 0.7505; 0.0136 0.5116 0.5005; 0.9808 0.7431 0.2521; 0.2636 0.2406 0.4994; 0.2670 0.7400 0.5019; 0.4852 0.2420 0.7511; 0.5168 0.5122 0.9908; 0.4869 0.7365 0.2463; 0.7348 0.0102 0.7507; 0.7683 0.2417 0.0015; 0.7683 0.2482 0.5051; 0.7661 0.7382 0.0001", "Zr": "0.9799 0.2415 0.2487; 0.0140 0.5099 0.9980; 0.9819 0.7463 0.7525; 0.2280 0.0044 0.2502; 0.2342 0.0074 0.7489; 0.2613 0.2422 0.9935; 0.2376 0.5113 0.7447; 0.2695 0.7462 0.9934; 0.5188 0.0059 0.9997; 0.5129 0.9986 0.5076; 0.7368 0.0063 0.2480; 0.7326 0.5106 0.7485; 0.7614 0.7401 0.4986", "W": "0.2334 0.5114 0.2480; 0.4879 0.2390 0.2602", "O": "0.1372 0.1483 0.1274; 0.1139 0.1454 0.3766; 0.1339 0.1455 0.6228; 0.1197 0.1488 0.8729; 0.0733 0.4196 0.1917; 0.1917 0.4157 0.4181; 0.0700 0.4084 0.6746; 0.1839 0.4116 0.9305; 0.1476 0.6371 0.1318; 0.1169 0.6404 0.3705; 0.1318 0.6467 0.6227; 0.1171 0.6451 0.8767; 0.0672 0.9056 0.1794; 0.1821 0.9098 0.4295; 0.0653 0.9122 0.6769; 0.1823 0.9088 0.9249; 0.3956 0.1313 0.1344; 0.3638 0.1089 0.3723; 0.3830 0.1104 0.6236; 0.3673 0.1031 0.8791; 0.3085 0.3564 0.1916; 0.4373 0.3338 0.4138; 0.3184 0.3410 0.6729; 0.4300 0.3419 0.9279; 0.3798 0.5938 0.1268; 0.3524 0.6027 0.3616; 0.3794 0.6041 0.6166; 0.3700 0.6047 0.8728; 0.3215 0.8442 0.1741; 0.4325 0.8344 0.4250; 0.3181 0.8435 0.6727; 0.4352 0.8390 0.9319; 0.6339 0.1477 0.1301; 0.6054 0.1488 0.3688; 0.6349 0.1462 0.6224; 0.6166 0.1457 0.8758; 0.5521 0.3853 0.1827; 0.6837 0.4076 0.4320; 0.5674 0.4079 0.6848; 0.6809 0.4088 0.9342; 0.6283 0.6346 0.1234; 0.6134 0.6469 0.3738; 0.6348 0.6424 0.6235; 0.6196 0.6463 0.8739; 0.5660 0.9088 0.1815; 0.6833 0.9165 0.4322; 0.5669 0.9127 0.6821; 0.6852 0.9128 0.9345; 0.8826 0.1040 0.1252; 0.8618 0.1110 0.3761; 0.8853 0.1053 0.6257; 0.8650 0.1106 0.8728; 0.8199 0.3444 0.1770; 0.9378 0.3410 0.4329; 0.8200 0.3406 0.6813; 0.9362 0.3403 0.9310; 0.8909 0.6124 0.1231; 0.8676 0.6061 0.3761; 0.8842 0.6066 0.6247; 0.8667 0.6028 0.8755; 0.8117 0.8355 0.1830; 0.9320 0.8429 0.4273; 0.8148 0.8415 0.6798; 0.9291 0.8392 0.9299"}}, "notes_on_the_results": {"doubts": ["The cell that is listed as tetragonal is so only on average. It has distorted with the cell's own period, and only 65% of the Hf and Zr that could have eight bonds keep them. An undistorted tetragonal phase would lie higher.", "In r²SCAN, the tetragonal phase relaxed to a structure nearer to the polar phase. It ended 0.15 Å rms from the pure polar phase, with 0 atoms over 0.7 Å from its sites, and 18% of the way to the Pbcn phase.", "In LDA, the Pbcn phase relaxed to a structure nearer to the polar phase. It ended 0.08 Å rms from the pure polar phase, with 0 atoms over 0.7 Å from its sites, and 2% of the way to the antipolar phase."]}, "run_times": ["one phase's search with PET-MAD, and its r²SCAN+rVV10 relaxations in our DFT code, 20 runs (96 atoms): 125 to 1,165 s each on 8 vCPUs (AMD EPYC, AMD EPYC 9755, Intel Xeon, Intel Xeon 6975P-C).", "tighter r²SCAN+rVV10 relaxations of the phases in our DFT code, 15 runs (96 atoms): 54 to 134 s each on 8 vCPUs (AMD EPYC 9755, Intel Xeon Platinum 8488C).", "r²SCAN+rVV10 single points in our DFT code, with a search for lower electronic states and Bader charges (96 atoms): 2,160 s on 8 vCPUs (AMD EPYC 9755).", "the phases, bands and saddle relaxed again in r²SCAN, in our DFT code, with steps from PET-MAD (96 atoms): 3,451 s on 8 vCPUs (AMD EPYC 9755).", "tighter r²SCAN relaxations of the phases in our DFT code (96 atoms): 317 s on 8 vCPUs (AMD EPYC 9755).", "r²SCAN single points in our DFT code, with a search for lower electronic states (96 atoms): 820 s on 8 vCPUs (AMD EPYC 9755).", "the phases, bands and saddle relaxed again in PBEsol, in our DFT code, with steps from PET-MAD (96 atoms): 1,632 s on 8 vCPUs (AMD EPYC 9755).", "tighter PBEsol relaxations of the phases in our DFT code (96 atoms): 308 s on 8 vCPUs (AMD EPYC 9755).", "PBEsol single points in our DFT code, with a search for lower electronic states (96 atoms): 209 s on 8 vCPUs (AMD EPYC 9755).", "the phases, bands and saddle relaxed again in LDA, in our DFT code, with steps from PET-MAD (96 atoms): 5,375 s on 8 vCPUs (AMD EPYC 9755).", "tighter LDA relaxations of the phases in our DFT code (96 atoms): 350 s on 8 vCPUs (AMD EPYC 9755).", "LDA single points in our DFT code, with a search for lower electronic states (96 atoms): 187 s on 8 vCPUs (AMD EPYC 9755).", "HSE06 single points in our DFT code, with a search for lower electronic states, 2 runs (96 atoms): 75 to 82 s each on one H100.", "r²SCAN+rVV10 single points in our DFT code, with a search for lower electronic states, 3 runs (96 atoms): 176 to 469 s each on 8 vCPUs (AMD EPYC 9755)."]}